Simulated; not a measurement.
{"formula": "Tl2HgMnBr6", "space_group": "P-1", "property": "refractive index and optical absorption", "method": {"name": "r²SCAN+U+rVV10 by independent particles, moved to HSE06's gap, without excitons, local fields, phonons or spin–orbit coupling", "program": "dft", "known_error": "We have no test on magnets, and in our tests on 54 other crystals with direct gaps over 1.2 eV, it missed the refractive index measured below the gap by 3% on average."}, "notes": ["In a magnet one shift for all transitions is crude, and those within an ion's own shell, which colour many such crystals, are missing. If p, d or f levels of Tl and Hg form a band edge, spin–orbit coupling mixes them, which can brighten a weak or forbidden transition, though not one that parity forbids, and can shrink the spread between polarisations.", "The onsets share the error of HSE06's gap. In our tests on 44 magnetic insulators of 3d metals, HSE06 missed the measured gap, mostly an edge of absorption, by 0.7 eV on average, and was usually too wide.", "The remaining notes are on the crystal's structure and ground state.", "In our tests on five chlorides and bromides, the gap in r²SCAN with a U was up to 1.5 eV too narrow.", "r²SCAN+U+rVV10 can choose the wrong magnetic order, or give one to a crystal that really has none."], "caution": "Some of these results are doubtful; see the notes after them.", "values": {"refractive_index_at_long_wavelengths": 2.19, "electronic_permittivity": 4.79, "refractive_index_at_589_nm": 2.34, "refractive_index_at_589_nm_by_polarisation": {"at 56° from b": 2.29, "at 34° from c": 2.31, "at 27° from a": 2.41}, "birefringence_at_long_wavelengths": 0.105, "birefringence_at_589_nm": 0.116, "abbe_number": null, "onset_of_direct_absorption_at_1_per_μm_eV": 2.6, "onset_above_band_gap_eV": 0.55, "onset_of_direct_absorption_at_10_per_μm_eV": 3.08, "direct_absorption_at_589_nm_per_μm": 0.022, "efficiency_of_an_ideal_solar_cell_0.5_μm_thick_by_direct_absorption_percent": 10.2}, "structure": {"cell": {"a": 7.249, "b": 7.394, "c": 7.691, "alpha": 94.65, "beta": 115.96, "gamma": 117.78}, "sites": [["Tl", "2i", 0.4742, 0.2335, 0.7199], ["Hg", "1a", 0, 0, 0], ["Mn", "1g", 0, 0.5, 0.5], ["Br", "2i", 0.0155, 0.7862, 0.3109], ["Br", "2i", 0.1207, 0.778, 0.8468], ["Br", "2i", 0.4774, 0.6821, 0.6781]], "relaxed_in": "r²SCAN+U+rVV10 (U = 1.7 eV on Mn)", "starting_structure": "a calculated one from the Alexandria database"}, "ground_state": {"method": "r²SCAN+U+rVV10", "program": "dft", "energy_above_hull_meV_per_atom": 50, "magnetic_order": "antiferromagnetic"}, "notes_on_the_results": {"notes": ["Every transition is moved up by 0.59 eV, which makes the least direct gap 2.05 eV, as in HSE06. That is also its band gap.", "The transition across r²SCAN+U+rVV10's least direct gap is forbidden or nearly so: its Kane energy 2|p|²/m is under 0.01 eV. The first transition at that point whose mean Kane energy is 1 eV or more lies 1.19 eV higher.", "Direct absorption that is under 1 per μm, but can still matter in a thick piece, begins at the least direct gap of 2.05 eV.", "Some polarisation reaches 1 per μm at 2.46 eV, and at 2.97 eV all of them do, a spread of 0.52 eV. The first polarisation lies at 57° from c and the last at 47° from c, 90° apart.", "Up to 9 eV, the mean ε₂, smoothed by 0.1 eV, has peaks of 2.8 at 3.6 eV and 8.1 at 6.4 eV.", "Light of 589 nm lies above the direct gap, so the index there is the real part of a complex one, which we haven't tested and which can change fast with the wavelength. The mean index rises by 0.1624 from 656 to 486 nm, for an Abbe number of 8.3, which doesn't count, since the crystal absorbs at or near those wavelengths.", "Sunlight (AM1.5G) offers 13.5 mA/cm² above the band gap of 2.05 eV, of which a film 500 nm thick on a mirror, with no reflection at its front, absorbs 6.4. With only the radiative loss of a perfect absorber with that gap, a film's efficiency would be 10.2%."]}, "run_times": {"this_property": ["HSE06 single point with band energies (20 atoms, 12 k-points, bands at 5 k-points, spin-polarised): 47 s on 32 vCPUs (Intel Xeon).", "r²SCAN+U+rVV10 single point with independent-particle optics (20 atoms, 90 k-points, 220 bands, k·p interpolation between the k-points, spin-polarised): 5.3 min on 16 vCPUs (Intel Xeon).", "r²SCAN+U+rVV10 single point with independent-particle optics (20 atoms, 90 k-points, 1 k-point for the optics, 42 empty bands, spin-polarised): 44 s on 16 vCPUs (AMD EPYC).", "Together these used 2.0 vCPU-hours."]}}